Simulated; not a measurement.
{"formula": "Na3Ca3AlP4", "space_group": "P6_3mc", "property": "Pockels effect", "method": {"name": "r²SCAN perturbation theory for χ⁽²⁾, the Raman tensors, the Born charges and the vibrations at Γ, in a clamped cell at 0 K and at low optical frequency", "program": "The DFT code, with our own scripts for combining those by Veithen, Gonze and Ghosez's formula", "known_error": "In our tests on ten bulk crystals with gaps over 1.5 eV in r²SCAN, a main entry was typically 16% from the measured one and 0.6 to 1.3 times it, but three or four times off against films of AlN and GaN, and other entries were rougher."}, "notes": ["r is in Voigt's notation, with x along a and z along c. Symmetry gives the entries that aren't listed, and all change sign in the inverted crystal.", "Each largest value is over all polarisations of the light and directions of the field. The field's sense, which isn't given, is the one that makes r positive, and its parts' signs follow that.", "A field E changes the refractive index n by −n³rE/2.", "The remaining notes are on the crystal's structure and ground state.", "The gap in r²SCAN is typically 20 to 30% too narrow, by our tests."], "structure": {"cell": {"a": 9.158, "c": 7.025}, "sites": [["Na", "6c", 0.1357, 0.8643, 0], ["Ca", "6c", 0.474, 0.526, 0.3301], ["Al", "2b", "1/3", "2/3", 0.7096], ["P", "2b", "1/3", "2/3", 0.0546], ["P", "6c", 0.1919, 0.8081, 0.603]], "relaxed_in": "r²SCAN", "starting_structure": "a measured one from the Crystallography Open Database"}, "values": {"largest_r_pm_per_V": 2.41, "largest_n3r_pm_per_V": 41.4, "largest_n3r_over_the_permittivity_along_the_field_pm_per_V": 2.82, "of_the_largest_r": {"light_polarised": "along c", "field": "along c", "electrons_part_pm_per_V": 1.98, "ions_part_pm_per_V": 0.43, "clamped_permittivity_along_the_field": 14.7, "vibrations_that_give_most": [{"frequency_cm-1": 203, "part_pm_per_V": 0.61, "kinetic_energy": "46% on Ca, 27% on P and 23% on Na"}, {"frequency_cm-1": 127, "part_pm_per_V": 0.54, "kinetic_energy": "80% on Na"}, {"frequency_cm-1": 168, "part_pm_per_V": 0.43, "kinetic_energy": "80% on Ca"}]}, "r_pm_per_V": {"r33": -2.41, "r13": 2.21, "r51": 1.95}, "electrons_parts_pm_per_V": {"r33": -1.98, "r13": 1.19, "r51": 1.11}, "ions_parts_pm_per_V": {"r33": -0.43, "r13": 1.02, "r51": 0.84}, "refractive_indices_for_light_polarised": {"across c": 2.488, "along c": 2.581}}, "ground_state": {"method": "r²SCAN", "program": "dft", "energy_above_hull_meV_per_atom": 0, "magnetic_order": "none"}, "notes_on_the_results": {"notes": ["The electrons' response keeps r²SCAN's own gap, which is about 1.5 eV on its k-mesh, though a mesh can miss the band edges. The cell is clamped, as above its acoustic resonances, so the part that a piezoelectric strain adds is left out.", "The product n³r is largest for about the same light and field as r.", "The ratio of n³r to the clamped permittivity along the field is largest for about the same light and field as r."]}, "run_times": {"this_property": ["r²SCAN DFPT Raman tensors and χ⁽²⁾ with their ground state (22 atoms, 36 k-points, 150-point k-mesh for the density and further k-points of its own for the field's response): 3.5 min on 16 vCPUs (AMD EPYC).", "r²SCAN DFPT Γ-point phonons, permittivity and Born charges with their ground state (22 atoms, 36 k-points, further k-points of its own for the field's response): 7 s on one H100 GPU.", "Together these used 56 vCPU-minutes and 7 s of an H100."]}}